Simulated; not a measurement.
{"formula": "Ca2CrTaO6", "space_group": "P2_1/m", "property": "Bader charges", "method": {"name": "r²SCAN+U (U = 1 eV on Cr), with Bader's analysis of the density", "program": "our DFT code", "known_error": "In our tests on over 100 crystals, our DFT code's and VASP's mean charges of an element differed by 0.01 e in the median, and by about 0.3 e at most, in perchlorates, where our DFT code's match a calculation with all the electrons."}, "notes": ["A Bader charge is not an oxidation state: in a salt it's usually smaller, and in an alloy it also counts how the atoms share the space.", "Our own script averages the atoms' charges, and gives any maximum of the density on a bond between two like atoms of a non-metal or metalloid to those atoms.", "The values leave out spin–orbit coupling.", "The remaining notes are on the crystal's structure and ground state.", "In our tests on oxides, the gap in r²SCAN with a U missed measured ones by 0.5 eV on average, and was about as often too wide as too narrow.", "r²SCAN+U can choose the wrong magnetic order, or give one to a crystal that really has none."], "caution": "The crystal's structure or ground state is in some doubt; see the notes after the results.", "values": {"mean_charges_e": {"Ca": 1.6, "Cr": 1.89, "Ta": 2.97, "O": -1.34}, "mean_basin_volumes_Å3": {"Ca": 11.4, "Cr": 7.7, "Ta": 8.8, "O": 12.7}}, "structure": {"cell": {"a": 5.394, "b": 7.74, "c": 5.526, "beta": 90.14}, "sites": [["Ca", "2e", 0.011, 0.25, 0.4385], ["Ca", "2e", 0.4936, 0.25, 0.963], ["Cr", "2a", 0, 0, 0], ["Ta", "2d", 0.5, 0, 0.5], ["O", "2e", 0.5864, 0.25, 0.5243], ["O", "2e", 0.914, 0.25, 0.0264], ["O", "4f", 0.2082, 0.0428, 0.7036], ["O", "4f", 0.2976, 0.0443, 0.2102]], "relaxed_in": "r²SCAN+U (U = 1 eV on Cr)", "starting_structure": "a calculated one from the Materials Project"}, "ground_state": {"method": "r²SCAN+U", "program": "our DFT code", "energy_above_hull_meV_per_atom": 27, "magnetic_order": "antiferromagnetic"}, "notes_on_the_results": {"notes": ["The remaining notes are on the crystal's structure and ground state.", "The crystal lies 27 meV per atom above another structure of this formula, one from the Materials Project in space group P2_1/c."]}, "run_times": {"this_property": ["Our DFT code, r²SCAN+U single point with Bader charges (40 atoms, 90 k-points, spin-polarised): 61 s on 16 vCPUs (AMD EPYC)."]}}